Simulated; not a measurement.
{"material": "amorphous GeSiO₄ on Si", "family": "amorphous insulators on silicon, germanium and other cubic channels", "design": {"channel": "Si", "host": "Ge", "guest": "Si", "share": 0.5, "nitrogen": 0}, "what": "band alignment of amorphous GeSiO₄ and Si(001), as the mean of 10 stacks", "method": "A stack is periodic, with two abrupt interfaces on Si(001), and has no native oxide, interlayer, hydrogen or fixed charge. The insulator has just enough extra anions to take the electrons of the faces' cut bonds. The insulator was melted and quenched between the faces by the learned potential PET-MAD, with every mass set to 25 u, under restraints that keep the channel whole, its back bonds free of anions, the anions apart and the film unpolarised. Then r²SCAN relaxed it for up to about eight steps at one k-point, with the channel's inner planes held, and lined up the two sides by the potentials at their atoms. The insulator's edges are medians over 6 cells of the glass alone, which PET-MAD quenched and r²SCAN relaxed. They are from PBE0 with 1/ε∞ of exact exchange, in one snapshot of PET-MAD's zero-point and 300 K vibrations. The channel's edges are HSE06's at r²SCAN's lattice, with the valence edge raised as spin–orbit coupling raises r²SCAN's. The code is our DFT code, but for the channel's lattice and spin–orbit shift and the glass's ε∞, which are VASP's. The optical permittivity is from r²SCAN in VASP.", "check_against_measurements": {"summary": "This method failed its check, against internal photoemission from one group on 12 channels and photoemission from seven groups on silicon. Between channels, a change in the insulator's conduction edge over the channel's valence edge was 0.68 eV off (root mean square), where 0.5 was allowed and predicting no change gives 0.70. A change of insulator was 0.69 eV off for electrons, against 0.64, and 0.87 for holes, against 0.92. Without silica, both were about twice as far off as predicting no change. Against internal photoemission, the conduction edges of insulators other than silica lay 0.5 eV too low on silicon, on average, and 0.5 eV too high on germanium. Barriers for holes were 0.7 eV too high on average, and Al₂O₃'s and HfO₂'s on silicon 0.9 to 2.3 eV too high. Nine of the alloy channels weren't compared, SiGe among them. The channel's gap, which the barrier for electrons subtracts, is unchecked, as are the density, the permittivity and the bonds.", "properties": {}}, "caveats": ["The potential feels no long-range field, and it sets where the ions near the interface end up, and so the interface's dipole. Melting eight pairs again in r²SCAN moved their mean barriers by up to 0.7 eV, and the standard errors leave that out.", "A stack has a gap if r²SCAN gives it over 0.3 eV at its one k-point. The others are averaged in, and the mean is unsound if they are the majority.", "By our own rule, a cell is partly crystallised if its cations' strongest Bragg peak is over half a perfect crystal's. Glassy ones have 0.15 to 0.4 of it, and some lie between.", "The hybrid's gaps of these glasses can miss those of real films by about 2 eV either way. Silica's is 9.9 eV against a measured 8.9 (Afanas'ev and Stesmans, 2000)."], "against_photoemission": "This very pair wasn't compared. In the check's Si₀.₆Hf₀.₄O₂ on Si, the insulator's conduction edge over the channel's valence edge is 0.28 eV above one group's measured value, and the barrier for holes is 1.22 eV above one group's measured value. In the check's SiO₂ on Si, the insulator's conduction edge over the channel's valence edge is 0.11 eV below the median of 3 series of measurements (whose values span 0.2 eV), and the barrier for holes is 1.13 eV above the median of 5 series of measurements (whose values span 0.5 eV). This design may miss by another amount.", "percent_of_stacks_with_a_gap": 0.0, "channel_gap_ev": 1.117, "values": {"electron_barrier_ev": null, "hole_barrier_ev": null, "insulator_gap_ev": 8.215, "density_g_cm3": 2.996, "optical_permittivity": 2.359}, "standard_errors_of_sampling": {"electron_barrier_ev": 0.161, "hole_barrier_ev": 0.193, "insulator_gap_ev": 0.227, "density_g_cm3": 0.073, "optical_permittivity": 0.045}, "standard_deviation_between_stacks_ev": 0.398, "with_the_glass_edges_from": {"r2scan": {"electron_barrier_ev": null, "hole_barrier_ev": null}, "hse06": {"electron_barrier_ev": null, "hole_barrier_ev": null}, "dielectric_dependent_pbe0_at_rest": {"electron_barrier_ev": null, "hole_barrier_ev": null}}, "partly_crystallised_but_counted_with_the_rest": {"stacks": "0 of 10", "cells_of_the_glass": "0 of 6"}, "definitions": "The barrier for holes is the channel's valence edge less the insulator's, and that for electrons is the insulator's conduction edge less the channel's. By our own rule, the glass's valence edge passes over one filled level for every 20 anions, which in oxides usually puts it 0.2 to 0.7 eV under the highest, and with nitrogen can put it further. Its conduction edge passes over up to as many empty levels that are spread over fewer than ten atoms.", "notes_on_the_results": {"why_null": "Most of this design's stacks have no gap, so charge can cross their interfaces and pin the line-up. The mean barriers are left null, as are those of each stack with no gap."}, "run_times": ["r²SCAN and HSE06 on the channel's crystal in our DFT code (8 atoms): 26 s on 16 vCPUs (Intel Xeon).", "melt, quench and vibrations of the glass with PET-MAD, 6 runs (114 atoms): 1,034 to 2,218 s each on 4 vCPUs (AMD EPYC, Intel Xeon).", "r²SCAN relaxation of the glass in our DFT code, 6 runs (114 atoms): 96 to 491 s each on 16 vCPUs (AMD EPYC).", "levels of the glass in our DFT code, once with HSE06 and twice with dielectric-dependent PBE0, 6 runs (114 atoms): 272 to 315 s each on 16 vCPUs (AMD EPYC).", "melt and quench of the insulator on the channel with PET-MAD, 10 runs (230 atoms): 519 to 1,600 s each on 16 vCPUs (AMD EPYC, Intel Xeon).", "r²SCAN relaxation of the stack in our DFT code, 10 runs (230 atoms): 78 to 550 s each on 16 vCPUs (AMD EPYC, Intel Xeon)."]}